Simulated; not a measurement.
{"formula": "Tl3TbY2Te6", "space_group": "C2/m", "property": "relaxed structure and formation energy", "method": {"name": "r²SCAN+rVV10", "program": "our DFT code"}, "notes": ["A learned potential took the relaxation's first steps, and DFT finished it. No distortion of lower symmetry was looked for, except any that an order of spins or orbitals brings, so the crystal may be unstable against one.", "The values with spin–orbit coupling rest on a further run, with no atom moved. All the others leave it out. In our tests on six compounds, our DFT code and VASP differed by 0.01 eV per atom on average in the coupling's effect on the formation energy.", "The hull is built from a list of measured and predicted phases of these elements, in the same method. Most of those were relaxed by a learned potential and then loosely by DFT, which in a few left the potential's cell as it was.", "A label such as Tl1 counts that element's sites, in the structure's order.", "Our list of phases has no other structure of this formula, so none was compared.", "Tb is calculated as trivalent, with its 4f electrons held in the core, so their moment and levels are left out. Its PAW file is pslibrary's, regenerated with an added f projector that was set by agreement with VASP.", "Holding 4f in the core leaves false steps in formation energy from one lanthanide to the next. The energy above the hull mostly cancels these steps. A frozen 4f shell overstates the lanthanides' contraction. In our r²SCAN tests against measured cells, insulators' volumes were typically 2% too large with Pr or Nd and 1 to 2% too small with Dy to Tm, against 0.5% too large with Y, La or Lu.", "Without spin–orbit coupling, a narrow gap in r²SCAN+rVV10 of a compound of Sb, Te, Hg or Tl can be too wide as well as too narrow.", "With spin–orbit coupling a gap in r²SCAN+rVV10 is usually too narrow, so it needn't be nearer the real one than the gap without.", "Its values with spin–orbit coupling are our DFT code's without it, plus the changes that VASP finds in r²SCAN, since our DFT code can't add it with our PAW files that hold 4f electrons in the core."], "values": {"formation_energy_eV_per_atom": -1.244, "energy_above_hull_meV_per_atom": 0, "band_gap_eV": 0.75, "gap_is_direct": false, "least_direct_gap_eV": 1.43, "density_g_per_cm3": 6.96, "volume_Å3_per_atom": 34.13, "magnetic_order_without_4f_moments": "none", "formation_energy_with_spin_orbit_eV_per_atom": -1.207, "band_gap_with_spin_orbit_eV": 0.64, "least_direct_gap_with_spin_orbit_eV": 1.2, "dimensions_of_bonding": 3, "is_polar": false, "nearest_neighbours_Å": {"Tb–Te": 3.09, "Y–Te": 3.09, "Tl–Te": 3.43}, "neighbours": {"Tl1": "6 Te at 3.43 Å [TlTe₆ octahedron, angles 80 to 100°]", "Tl2": "6 Te at 3.43 Å [TlTe₆ octahedron, angles 80 to 100°]", "Tb": "6 Te at 3.09 Å [TbTe₆ octahedron]", "Y": "6 Te at 3.09 Å [YTe₆ octahedron]", "Te1": "2 Y at 3.09 Å, 1 Tb at 3.09 Å and 3 Tl at 3.43 Å", "Te2": "2 Y at 3.09 Å, 1 Tb at 3.09 Å and 3 Tl at 3.43 Å"}, "lowest_mixture_of_other_formulas": [{"formula": "TlYTe2", "space_group": "R-3m", "share_of_atoms": 0.667, "formation_energy_eV_per_atom": -1.244, "structure_is_from": "the Materials Project"}, {"formula": "TlTbTe2", "space_group": "R-3m", "share_of_atoms": 0.333, "formation_energy_eV_per_atom": -1.243, "structure_is_from": "the Materials Project"}], "energy_above_that_mixture_meV_per_atom": 0}, "structure": {"cell": {"a": 7.647, "b": 13.245, "c": 8.479, "beta": 107.49}, "sites": [["Tl", "2a", 0, 0, 0], ["Tl", "4g", 0, 0.3335, 0], ["Tb", "2d", 0, 0.5, 0.5], ["Y", "4h", 0, 0.1667, 0.5], ["Te", "4i", 0.2382, 0, 0.7159], ["Te", "8j", 0.2389, 0.3331, 0.7161]], "relaxed_in": "r²SCAN+rVV10", "before_relaxation": {"source": "a calculated one from the Alexandria database", "space_group": "C2/m", "cell": {"a": 7.722, "b": 13.375, "c": 8.578, "beta": 107.47}, "sites": [["Tl", "2a", 0, 0, 0], ["Tl", "4g", 0, 0.3334, 0], ["Tb", "2d", 0, 0.5, 0.5], ["Y", "4h", 0, 0.1667, 0.5], ["Te", "4i", 0.2374, 0, 0.7137], ["Te", "8j", 0.2384, 0.333, 0.714]]}}, "notes_on_the_results": {"notes": ["Through its 6 Te, each Tl shares edges with 6 Tl, 2 Tb and 4 Y, and corners with 2 Tb and 4 Y. Through its 6 Te, Tb shares edges with 6 Tl and 6 Y, and corners with 6 Tl. Through its 6 Te, Y shares edges with 6 Tl, 3 Tb and 3 Y, and corners with 6 Tl.", "The formation energy is relative to hcp Tl, hcp Tb (taken without spin, though weak 5d moments would lower that metal by about 20 meV per atom in r²SCAN with 4f frozen), hcp Y (ferromagnetic in r²SCAN+rVV10, unlike the real metal; the moments lower that metal by about 40 meV per Y atom) and trigonal Te.", "No moments survive from a start with parallel spins.", "The band gap is indirect, from the zone-boundary point k = (0, 0, 0.5) to the zone-boundary point k = (0, 1, 0). The least direct gap lies at a point near k = (0, 0.1, 0.5). Here k is in the reciprocal axes of the conventional cell.", "In VASP's r²SCAN, the gap with spin–orbit coupling is 0.68 eV, against 0.80 eV without it. Its band edges weren't searched for again with spin–orbit coupling, so its gap with that may be too wide."], "on_the_method": {"known_error": "On compounds with a large volume per atom in our tests, it missed measured formation enthalpies by 0.06 eV per atom and volumes by 1.7% on average. Its competing phases and elements may have used any of our builds. Put on one zero, their energies agreed within 0.13 meV per atom in nine of ten, but about one magnetic run in fifty ended in another state."}}, "run_times": {"relaxation_and_ground_state": ["The learned potential PET-OMat, first guess at the structure, which DFT may not use (12 atoms): 10 s on 4 vCPUs (AMD EPYC).", "Our DFT code, r²SCAN+rVV10 single point (12 atoms, 3×3×3 k-mesh, spin-polarised): 29 s on 4 vCPUs (Intel Xeon).", "Our DFT code, r²SCAN+rVV10 relaxation, 2 runs (12 atoms): 16 s (3×3×3 k-mesh, 6 steps) and 19 s (100 k-points, 2 steps) on 16 vCPUs (Intel Xeon).", "Our DFT code, r²SCAN+rVV10 single point with band energies, 3 runs (12 atoms, 4×4×4 k-mesh): from 9 s (bands at 119 k-points) to 22 s (bands at 37 k-points) on 16 vCPUs, summing to 53 s."]}}